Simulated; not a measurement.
{"formula": "(AsCl3)3(Cl2)", "space_group": "Cm", "property": "spin–orbit splittings at the band edges", "method": {"name": "r²SCAN with spin–orbit coupling", "program": "dft", "known_error": "In our tests on 11 semiconductors with no atom heavier than tellurium, r²SCAN's split-off energies were typically 5% under the measured ones (in Carrier and Wei, arXiv:cond-mat/0403409), while its gaps are usually too narrow, and its spin splittings have had only one test against measurement (Sakano et al., arXiv:1205.3005)."}, "notes": ["The bands, and so the gap, were made self-consistent with spin–orbit coupling, with no atom moved.", "Coordinates of k are in the reciprocal axes of the conventional cell.", "The remaining notes are on the crystal's structure and ground state.", "In a crystal of molecules, the gap in r²SCAN+rVV10 was typically 35 to 45% narrower than by G₀W₀ in our tests."], "caution": "The crystal's structure or ground state is in some doubt; see the notes after the results.", "values": {"r²SCAN_gap_without_the_coupling_eV": 2.81, "r²SCAN_gap_with_the_coupling_eV": 2.8, "valence_top_at": "near k = (1.01, 0, −0.28)", "conduction_bottom_at": "near k = (0.02, 0.35, 0)", "valence_spin_splitting_meV": 3, "conduction_spin_splitting_meV": 1}, "structure": {"cell": {"a": 13.854, "b": 10.42, "c": 6.446, "beta": 108.19}, "sites": [["As", "2a", 0, 0, 0], ["As", "2a", 0.2738, 0, 0.8451], ["As", "2a", 0.5531, 0, 0.2873], ["Cl", "2a", 0.1761, 0, 0.5021], ["Cl", "2a", 0.4044, 0, 0.3456], ["Cl", "2a", 0.8967, 0, 0.6688], ["Cl", "4b", 0.0967, 0.1619, 0.9685], ["Cl", "4b", 0.1215, 0.341, 0.5018], ["Cl", "4b", 0.2771, 0.4042, 0.1074], ["Cl", "4b", 0.3731, 0.1606, 0.8231]], "relaxed_in": "r²SCAN+rVV10", "starting_structure": "a calculated one from the Open Quantum Materials Database"}, "ground_state": {"method": "r²SCAN+rVV10", "program": "dft", "energy_above_hull_meV_per_atom": 46, "magnetic_order": "none"}, "notes_on_the_results": {"notes": ["Without the coupling, neither edge is a threefold level that lies clear of the other bands, so no split-off energy is given.", "Spins at the valence edge: the band's two branches lie 3.3 meV apart. The edge is a valley away from the k-points at which time reversal makes them meet, so it has no linear coefficient.", "Spins at the conduction edge: the band's two branches lie 1.5 meV apart. The edge is a valley away from the k-points at which time reversal makes them meet, so it has no linear coefficient.", "The remaining notes are on the crystal's structure and ground state.", "The crystal's relaxation moved far from the starting structure.", "Started from a learned potential's guess instead, DFT relaxes the crystal into another form, with space group Cm and 30.24 Å³ per atom, which is 7 meV per atom lower.", "Another structure of this formula, one from OQMD in space group Cm too but with its atoms arranged differently, lies 7 meV per atom below the crystal."]}, "run_times": {"this_property": ["r²SCAN single point (14 atoms, 30 k-points): 11 s on 4 vCPUs (Intel Xeon).", "r²SCAN single point (14 atoms, 96 k-points): 15 s on 16 vCPUs (Intel Xeon).", "r²SCAN single point with band energies, 3 runs (14 atoms, 30 k-points): from 6 s (bands at 28 k-points) to 13 s (bands at 34 k-points) on 16 vCPUs, summing to 30 s.", "r²SCAN+SOC single point with band energies (14 atoms, 30 k-points, with a search for the band edges over many further k-points): 81 s on 16 vCPUs (Intel Xeon).", "Together these used 34 vCPU-minutes."]}}